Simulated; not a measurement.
{"film": "amorphous In–Ga oxide (In:Ga = 2:1)", "defect": "one added H", "method": "Plane-wave PAW DFT in VASP 6.6.1, with the potentials In_d, Ga_d_GW, Zn, O and H, at 450 eV, in a periodic amorphous cell of about 72 metal atoms, made self-consistent at the one k-point (¼, ¼, ¼). Each run begins with a rough one in PBEsol, which in a charged cell gives a BRMIX warning, as it starts from neutral atoms. Every run is a single point at a structure that r²SCAN relaxed in our DFT code, in a cell that a learned potential had quenched. A defect's structure is a minimum from a search about one site. It needn't be the lowest there, nor its charge the stable one. The cell has one defect for about 100 O, and a uniform background cancels any charge. Its O are matched to the perfect film's by the least movement, which also names any vacant site, and a distance from the defect is from the nearest of that site and its H. r²SCAN and LAK are meta-GGAs, and HSE06 is a screened hybrid. A shift is a core electron's binding energy, as XPS sees it, less its element's mean in the perfect cell. An initial-state shift has no hole, and is that of the depth of r²SCAN's 1s level, for the metals too. A shift with the hole comes from the cost in total energy of taking an electron from one atom's O 1s, In 3d, Ga 2p or Zn 2p shell and out of the cell, while the valence electrons relax, without spin, and the atoms and the other core electrons are held. That cost less the 1s level's depth is set against its mean over eight O, or two atoms of that metal, drawn at random from the perfect cell, and the difference is added to the initial-state shift. A defect's cell is aligned with the perfect one on the levels of the half of the atoms that lie furthest from the defect. The atoms described are any hydroxyl's O, the nearest metal to any H on metal and, where electrons are trapped, the nearby metal or pair of metals whose spheres gain most s electrons in r²SCAN. Beside an H, those must also match the metals that hold the electrons in our DFT code. If that leaves no O or no metal, the most changed one is added, which is that within 4 Å whose 1s level the defect moves most, up or down. In, Ga and Zn count as bonded to O within 2.65, 2.35 and 2.5 Å, and to H within 2.45, 2.2 and 2.25, and H to O within 1.3.", "film's_making": "The film is modelled by 8 cubic, periodic and stoichiometric cells of 180 atoms, with no surface and no hydrogen of their own. A learned potential cooled each from a melt, at 10 K/ps from 1,900 to 700 K, at no pressure. r²SCAN relaxed the cells to zero pressure, though a cube keeps a shear stress of about 1 GPa, and aged them: it put a vacancy (neutral, and +2) or a proton at each O, or a hydride beside each metal atom, relaxed, undid that and relaxed again, and kept any form that was over 0.04 eV lower with no O–O or metal–metal bond. A wider search can still find lower ones. A sputtered or ALD film isn't made so, and its structure may differ.", "known_errors": "An initial-state shift can have the wrong sign beside a defect: in our first 450 or so defects, r²SCAN's hole added 0.4 to 1.0 eV at a hydroxyl, and took 0.3 to 1.0 eV from a metal with trapped electrons, 0.2 ± 0.1 from a hydride's metal and 0.1 ± 0.2 from an O beside a vacancy. Beside a charged defect that was alone, with no free carriers, the shifts would be roughly 0.2 eV higher for each positive charge and lower for each negative one, which can be 100% of them, and that isn't added. The few drawn atoms leave the zero of the shifts with a hole unsure by about 0.04 eV, or 8% of a shift of 0.5 eV. In five defects' cells, a cutoff of 600 eV or four k-points moved r²SCAN's shifts by at most 0.01 eV, or 2% of their mean size. Between gases, such shifts were within about 5% of those of PySCF with all electrons, though each metal had only two or three gases. No larger cell was tried, and no second code has repeated a film.", "lab_check": "Against hydroxyls' measured O 1s shifts in eight crystalline hydroxides and oxyhydroxides, r²SCAN's were 14% (0.16 eV) off on average, mostly too small, which passes our bar of 25%. LAK's and HSE06's were 12% off. In amorphous InGaZnO₄, ZnGa₂O₄ and ZnAl₂O₄, seven separations of O 1s from a metal's line, less the same in that metal's own oxide, were 92% (0.23 eV) off in r²SCAN, which misses that bar, though the sources themselves scatter by 0.1 to 0.3 eV. The shifts of metal–metal bonds in GaSe and InSe had the right sign and were 33% too small, but are too few for a test. No shift at a vacancy or a hydride was checked.", "series": "XPS shifts: added H atoms in amorphous In–Ga oxide (In:Ga = 2:1)", "cell": {"name": "cell 8, site 176", "atoms_with_no_defect": "In48 Ga24 O108", "side_Å": 13.11, "film's_density_g/cm³": 6.44}, "charge": "−1", "hydrogen_is": "a hydroxyl", "atoms_within_4_Å_of_the_defect_or_described_below,_by_their_numbers_in_this_cell,_xyz_in_Å": "H 180: 0.00 0.00 0.00; O 108: 0.79 -0.16 0.58; O 134: -1.59 0.12 -0.72; In 23: -0.06 -1.44 2.10; O 159: 1.00 1.94 -1.46; O 93: -0.31 -2.63 0.22; In 39: 1.79 -1.91 -0.58; O 137: 0.65 -1.33 -2.25; In 26: 2.13 1.65 0.29; In 19: -1.14 2.17 -1.15; In 1: -1.40 -1.80 -1.54; Ga 50: -2.63 0.42 0.78; O 176: -1.68 2.01 1.09; O 125: -2.13 -0.89 1.99; O 160: 3.06 -0.03 -0.92; O 73: 0.33 0.41 3.38; In 9: 2.21 0.70 -2.80; O 158: 0.97 3.23 1.38; In 15: -0.57 2.24 2.84; O 145: 2.16 -1.72 2.59; O 98: 3.36 0.98 1.90; In 7: -5.04 1.47 1.01", "about_this_form": ["A wider search in r²SCAN has since found a lower form at this site and charge.", "Its H is bonded as at charge +1, and metals nearby trap the two further electrons. Except in Ga-rich films with no In, such forms nearly always lie over their site's form at +1 in HSE06, even with the Fermi level at the conduction edge.", "The film doesn't go back once this defect is undone, so its changes include a lasting rearrangement."], "atoms": [{"line": "O 1s of atom 108", "is": "a hydroxyl's O", "neighbours_(and_how_many_O_each_metal_has)": "In at 2.16 Å (6 O), In at 2.27 Å (6 O), In at 2.32 Å (6 O); H at 0.991 Å", "from_the_defect_Å": 0.99, "in_the_perfect_film": "In at 2.09 Å (6 O), In at 2.17 Å (6 O), In at 2.22 Å (6 O)", "moved_from_there_Å": 0.35, "initial-state_shift_in_r²SCAN_eV": 0.77, "of_which_the_change_from_the_perfect_film_eV": 1.48, "shift_with_the_hole_eV": {"r²SCAN": 1.24, "LAK": 1.37, "HSE06": 1.24}}, {"line": "In 3d of atom 7", "is": "a metal with a share of the trapped electrons", "neighbours": "O at 2.06, 2.11 and 2.13 Å; nearest metal Ga at 2.64 Å", "from_the_defect_Å": 5.34, "in_the_perfect_film": "O at 2.05, 2.08, 2.11, 2.16 and 2.27 Å; nearest metal In at 2.94 Å", "moved_from_there_Å": 0.72, "s_electrons_gained_in_r²SCAN": 0.11, "initial-state_shift_in_r²SCAN_eV": 0.46, "of_which_the_change_from_the_perfect_film_eV": 0.69, "shift_with_the_hole_eV": {"r²SCAN": 0.03, "LAK": -0.02, "HSE06": -0.01}}, {"line": "Ga 2p of atom 50", "is": "a metal with a share of the trapped electrons", "neighbours": "O at 1.85, 1.85 and 1.88 Å; nearest metal In at 2.64 Å", "from_the_defect_Å": 2.77, "in_the_perfect_film": "O at 1.83, 1.84, 1.86 and 1.87 Å; nearest metal In at 3.00 Å", "moved_from_there_Å": 0.3, "s_electrons_gained_in_r²SCAN": 0.07, "initial-state_shift_in_r²SCAN_eV": 0.28, "of_which_the_change_from_the_perfect_film_eV": 0.47, "shift_with_the_hole_eV": {"r²SCAN": -0.23, "LAK": -0.28, "HSE06": -0.22}}], "other_atoms_within_4_Å": {"columns": "the atom (and its neighbours), its distance from the defect in Å, its initial-state shift in r²SCAN, and the change in that from the perfect film, in eV", "rows": ["O 134 (In2Ga) 1.75 0.03 0.23", "In 23 (6 O) 2.55 0.36 0.15", "O 159 (In4) 2.62 -0.09 -0.22", "O 93 (In4) 2.66 0.32 0.10", "In 39 (6 O) 2.68 0.32 0.25", "O 137 (In4) 2.69 -0.51 -0.37", "In 26 (6 O) 2.71 -0.03 -0.07", "In 19 (6 O, was 5 O) 2.71 0.04 -0.32", "In 1 (6 O, was 5 O) 2.75 -0.09 0.04", "O 176 (In2Ga) 2.84 -0.10 -0.10", "O 125 (InGa2) 3.05 0.46 0.09", "O 160 (In4) 3.20 -0.15 0.14", "O 73 (In4) 3.42 0.19 -0.07", "In 9 (7 O, was 6 O) 3.64 0.18 0.22", "O 158 (In3Ga) 3.64 0.50 -0.25", "In 15 (5 O) 3.66 0.17 -0.03", "O 145 (In3Ga) 3.79 0.36 0.34", "O 98 (In4) 3.98 0.34 0.20"]}, "initial-state_shifts_in_r²SCAN_of_the_cell's_107_O_other_than_a_hydroxyl's": {"mean_change_from_the_perfect_film_of_the_11_within_4_Å_eV": 0.01, "greatest_eV": {"here": 0.8, "at_the_same_sites_in_the_perfect_film": 0.8}, "number_over_+0.8_eV": {"here": 0, "at_the_same_sites_in_the_perfect_film": 1}}, "rough_addition_to_the_shifts_beside_the_defect_if_it_were_alone,_with_no_background_or_free_carriers,_as_a_point_charge_in_the_film's_calculated_static_permittivity_eV": -0.18, "mean_seconds_for_one_hole_on_16_vCPUs,_with_the_last_two_starting_from_r²SCAN's_orbitals": {"the start in PBEsol": 214, "r²SCAN": 295, "LAK": 399, "HSE06": 2748}, "run_times": ["r²SCAN ground state, with core levels and field gradients, in VASP, 2 runs (180 to 181 atoms): 666 to 670 s each on 16 vCPUs (AMD EPYC, Intel Xeon).", "single points with a core hole in r²SCAN, then LAK, then HSE06, in VASP, 3 runs (181 atoms): 2,988 to 4,139 s each on 16 vCPUs (AMD EPYC).", "LAK ground state, with core levels and field gradients, in VASP (181 atoms): 1,034 s on 16 vCPUs (AMD EPYC).", "HSE06 ground state, with core levels and field gradients, in VASP (181 atoms): 3,943 s on 16 vCPUs (AMD EPYC)."]}